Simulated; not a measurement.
{"formula": "BaPt2Al3", "space_group": "Cmcm", "property": "Bader charges", "method": {"name": "r²SCAN, with Bader's analysis of the density", "program": "our DFT code", "known_error": "In our tests on over 100 crystals, our DFT code's and VASP's mean charges of an element differed by 0.01 e in the median, and by about 0.3 e at most, in perchlorates, where our DFT code's match a calculation with all the electrons."}, "notes": ["A Bader charge is not an oxidation state: in a salt it's usually smaller, and in an alloy it also counts how the atoms share the space.", "Our own script averages the atoms' charges, and gives any maximum of the density on a bond between two like atoms of a non-metal or metalloid to those atoms.", "Electrons between the atoms, as in an electride, count as an atom's unless the density has a maximum there.", "The values leave out spin–orbit coupling."], "structure": {"cell": {"a": 10.9, "b": 8.025, "c": 5.502}, "sites": [["Ba", "4c", 0, 0.1451, 0.25], ["Pt", "8e", 0.3067, 0, 0], ["Al", "4c", 0, 0.5768, 0.25], ["Al", "8g", 0.2012, 0.7764, 0.25]], "relaxed_in": "r²SCAN", "starting_structure": "a calculated one from the Alexandria database"}, "values": {"mean_charges_e": {"Ba": 1.13, "Pt": -2.79, "Al": 1.48}, "mean_basin_volumes_Å3": {"Ba": 26.2, "Pt": 31.2, "Al": 10.6}}, "ground_state": {"method": "r²SCAN", "program": "our DFT code", "energy_above_hull_meV_per_atom": 0, "magnetic_order": "none"}, "run_times": {"this_property": ["Our DFT code, r²SCAN single point with Bader charges (12 atoms, 360 k-points): 42 s on 4 vCPUs (AMD EPYC)."]}}